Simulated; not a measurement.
{"formula": "Ba2MnInTe5", "space_group": "Cmc2_1", "property": "orbital make-up of the electronic states", "method": {"name": "r²SCAN+rVV10, with Löwdin's projections of the states", "program": "our DFT code", "known_error": "In our tests on 61 crystals, our DFT code and VASP agreed within 0.05 eV on a centre and 1 point on a share nine times in ten, but another choice of orbitals often changes a share by 10 to 60% of itself, and typically moves a centre by 0.1 eV, or by 0.3 for an early metal's d and 0.7 for a metal's p."}, "notes": ["Our DFT code projects the states on free atoms' orbitals, made orthogonal by Löwdin's method, and our own script averages over energy, so counts and shares are approximate.", "A shell's centre is the mean energy of the middle 80% of its filled states, over all its element's atoms, and its marks are the means around their 10% and 90% points. Its count includes its share of the bonds, so a formally empty shell has one too.", "Energies are from the Fermi level, and states are counted down to −12 eV, or −17 for Ba 5p, In 5s, In 5p, Te 5s and Te 5p. A shell may have gaps between its marks, so its centre is a mean and needn't be a level. Weight in a distant band can pull a mark far out, and the centre too.", "Densities of states are of both spins, and are converged to about 5%, except beside narrow peaks and in dips. Those at the Fermi level are averaged over about 0.1 eV, so beside a steep edge they take in its tail.", "The rest of the states lies in shells that aren't named, such as most elements' outer s, or in no orbital, as between the atoms. Most metals' empty p shells aren't projected on, so their neighbours' counts and shares take in part of that weight.", "The empty d shell of Ba is projected on for the shares, and not for the counts.", "The d shell of Ba is wide enough to take in part of the neighbours' states, so its weight at the Fermi level can be too high.", "These states are calculated without spin–orbit coupling, which would split Ba 5p, In 5p and Te 5p.", "The remaining notes are on the crystal's structure and ground state.", "r²SCAN+rVV10 can give a metal moments that are too large, or that the real one lacks, and can choose the wrong order."], "values": {"filled_shells": {"Ba 5p": {"electrons_per_atom": 6.0, "centre_eV": -13.05, "lower_mark_eV": -13.2, "upper_mark_eV": -12.5}, "Mn 3d": {"electrons_per_atom": 5.4, "centre_eV": -3.27, "lower_mark_eV": -3.9, "upper_mark_eV": -1.5}, "In 5s": {"electrons_per_atom": 1.1, "centre_eV": -6.0, "lower_mark_eV": -11.1, "upper_mark_eV": -3.4}, "In 5p": {"electrons_per_atom": 1.8, "centre_eV": null, "lower_mark_eV": null, "upper_mark_eV": -1.2}, "Te 5s": {"electrons_per_atom": 1.8, "centre_eV": -10.38, "lower_mark_eV": -11.6, "upper_mark_eV": -8.4}, "Te 5p": {"electrons_per_atom": 4.9, "centre_eV": -1.86, "lower_mark_eV": -3.9, "upper_mark_eV": -0.6}}, "states_at_the_fermi_level_per_eV_per_atom": 0.26, "mean_states_per_eV_per_atom_in_ranges_from_the_fermi_level": {"−1.5 to 0 eV": 0.91, "−0.3 to 0 eV": 0.42, "0 to 0.3 eV": 0.2, "0 to 1.5 eV": 0.077}, "shares_at_the_fermi_level_percent": {"Te 5p": 81, "Mn 3d": 9, "Ba 5d": 5, "Te 5s": 1, "In 5p": 1, "the rest": 3}, "states_at_the_fermi_level_per_eV_per_atom_of_its_element": {"Ba 5d": 0.056, "Mn 3d": 0.21, "In 5s": 0.002, "In 5p": 0.021, "Te 5s": 0.006, "Te 5p": 0.37}}, "structure": {"cell": {"a": 4.431, "b": 20.87, "c": 13.639}, "sites": [["Ba", "4a", 0, 0.1169, 0], ["Ba", "4a", 0, 0.1241, 0.3787], ["Mn", "4a", 0, 0.2294, 0.6587], ["In", "4a", 0, 0.4341, 0.2315], ["Te", "4a", 0, 0.043, 0.6144], ["Te", "4a", 0, 0.2833, 0.0286], ["Te", "4a", 0, 0.3006, 0.2881], ["Te", "4a", 0, 0.3584, 0.6867], ["Te", "4a", 0, 0.4957, 0.4085]], "relaxed_in": "r²SCAN+rVV10", "starting_structure": "a calculated one from the Alexandria database"}, "ground_state": {"method": "r²SCAN+rVV10", "program": "our DFT code", "energy_above_hull_meV_per_atom": 71, "magnetic_order": "ferromagnetic"}, "notes_on_the_results": {"notes": ["Part of In 5p lies far down, among the s bands, which pull its lower mark down to −10.8 eV, and can pull its centre too, which comes out at −4.52 eV, so neither is given as a value.", "Within 1.5 eV of the Fermi level the density of states, per eV and atom and averaged over about 0.1 eV, is highest (1.36) at −1.15 eV. It stays above half of that from −2.88 to −0.43 eV, which reaches beyond those 1.5 eV. Unaveraged, it is under 0.002, as in a gap or a very light band, from about +0.68 to +1.33 eV."]}, "run_times": {"this_property": ["Our DFT code, r²SCAN+rVV10 single point with density of states, 2 runs (18 atoms, 192 k-points, 1,125-point k-mesh for the density of states, spin-polarised): 11 to 12 min each on 16 vCPUs (AMD EPYC).", "Of these, the runs added for the analysis of the shells (methods run: r²SCAN+rVV10) used 3.1 vCPU-hours.", "Of these, the runs added for the analysis of the Fermi level (methods run: r²SCAN+rVV10) used 3.0 vCPU-hours.", "A calculation may also rest on runs that weren't added for it."]}}